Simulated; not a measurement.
{"fragment": "CH3CCH", "formula": "C3H4", "face": "C54-TiSi₂(111)", "about": "Part of a network of reactions for the thermal atomic layer deposition of TiSi2 on itself. The slab was cut from the crystal at rev-vdW-DF2's lattice (a = 4.805, b = 8.267, c = 8.541 Å), and is 6.9 Å thick, with its lowest 42% of atoms held and Si outermost. In rev-vdW-DF2 it had the lowest surface energy of 26 endings of 9 low-index faces that aren't polar, each in its smallest cell, at chemical potentials midway between those of the film's equilibria with its two neighbouring solids. In rev-vdW-DF2's tests of this slab with Cl, CO and an adatom, a finer k-mesh than the energies' moved an energy of adsorption by up to 0.01 eV (1.1%), a wider cell (where the site was the same) by 0.006 eV (0.5%), and more held layers by 0.04 eV (3.5%), where the percentages are of those energies' mean size. The film is taken to be this form of the crystal, though it may grow in another, or be amorphous.", "method": "Plane-wave PAW DFT. rev-vdW-DF2 made the structures and vibrations, from starts that learned potentials proposed, and r²SCAN+rVV10, optB88-vdW and RPBE are single points on those structures. optB88-vdW is close kin to rev-vdW-DF2, so their agreement shows little, and RPBE has no dispersion, so it binds large fragments too weakly. A star marks what is adsorbed. Each fragment is alone in its cell on a clean face, where a film that grows is crowded and rough. Energies are electronic, with no zero-point energy unless they say so. The slab is Ti24Si48, with its lowest 30 atoms held, in a cell of 1.36 nm² by 22.5 Å, with a dipole correction. Its k-mesh is 2×2 shifted for structures and 3×3 for energies, which are extrapolated from a Gaussian smearing of 0.2 eV. Each energy had a search for lower electronic states. rev-vdW-DF2's also tested for a magnet, and the other methods have spin only where it found one. Free molecules and solids were relaxed in rev-vdW-DF2 too, in cells and meshes of their own, and each method has one cutoff for them and the slab. Atoms count as bonded within 1.22 times the sum of their covalent radii plus 0.1 Å, and hollows of different stacking aren't told apart. Wavenumbers are with the slab held still, so by the reduced mass the stretch of a bond to one of its atoms is too low, by up to about half where that atom is much the lighter.", "search": "The learned potential PET-MAD relaxed 112 starts, which were made by docking it at random sites. It then tried 64 changes to the lowest. Another learned potential relaxed 144 more starts. DFT relaxed 3 of the proposed structures.", "known_errors": ["Against 9 binding energies of H, O and small molecules on Ru, Rh and Ir, derived from measurements, the mean absolute error was 0.33 eV (29% of the mean size) in rev-vdW-DF2, 0.49 (43%) in r²SCAN+rVV10, 0.33 (29%) in optB88-vdW and 0.29 (25%) in RPBE. In rev-vdW-DF2, all of them were too strong. RPBE's error is mostly that of NH₃ and two alkanes, which it binds too weakly or not at all. In rev-vdW-DF2, 7 differences between them of over 0.2 eV (0.61 on average) were 25% off, and 100% had the right sign. So rev-vdW-DF2 missed our pass mark (0.2 eV and 25%, with differences under 50% off and 85% right in sign). Trends between faces are barely tested. No measured case had a halogen, a precursor or a large ligand, or was on Mo or a compound.", "A random 75 early fragments were searched again, about three times as hard and from another seed. In rev-vdW-DF2 that found a state over 0.1 eV lower (3% of a mean formation energy) in 6 of them, by at most 0.8 eV. The larger ones among them had had about 50 to 65 starts on PET-MAD, where later ones have 112."], "adsorption_energy_eV": {"reaction": "CH3CCH(g) → CH3CCH*", "rev-vdW-DF2": -2.35, "r²SCAN+rVV10": -2.47, "optB88-vdW": -2.33, "RPBE": -1.55, "range": "0.92 eV, 42% of their mean size (0.14 eV without RPBE)", "signs": "agree"}, "formation_energy_eV": {"reaction": "3 CH4(g) → CH3CCH* + 4 H2(g)", "rev-vdW-DF2": 2.48, "r²SCAN+rVV10": 2.84, "optB88-vdW": 2.44, "RPBE": 3.42, "range": "0.98 eV, 35% of their mean size (0.40 eV without RPBE)", "signs": "agree"}, "desorption": {"about": "Whole, by detailed balance with an ideal gas, assuming that every collision sticks with no barrier, on 15 sites a nm². It may react sooner. The adsorbate's atoms vibrate harmonically on a rigid slab, with imaginary modes and those under 50 cm⁻¹ raised to that, which understates the entropy of what is loosely bound.", "°C": [200, 300, 400], "rev-vdW-DF2_zero_point_change_on_adsorbing_eV": 0.08, "free_energy_of_adsorption_at_10_Pa_eV": {"rev-vdW-DF2": [-1.01, -0.74, -0.47], "r²SCAN+rVV10": [-1.13, -0.86, -0.59], "optB88-vdW": [-0.99, -0.72, -0.45], "RPBE": [-0.2, 0.07, 0.34]}, "log10_rate_constant_per_s": {"rev-vdW-DF2": [-6.6, -2.4, 0.5], "r²SCAN+rVV10": [-7.9, -3.5, -0.4], "optB88-vdW": [-6.4, -2.3, 0.7], "RPBE": [2.0, 4.7, 6.6], "range": [9.9, 8.2, 7.0], "range_without_RPBE": [1.5, 1.2, 1.1]}}, "in_rev-vdW-DF2": {"bonded": "C to 1 Si and 1 Ti (×2)", "bonds_to_the_slab_Å": {"C1–Si(s)": [1.89], "C1–Ti(s)": [2.42], "C3–Si(s)": [1.87], "C3–Ti(s)": [2.46]}, "own_bonds_Å": {"C1–H2": 1.1, "C1–C3": 1.39, "C3–C4": 1.51, "C4–H5": 1.1, "C4–H6": 1.1, "C4–H7": 1.1}, "bader_charge_e": -1.56, "bader_charges_e": {"C1": -0.83, "H2": 0.03, "C3": -0.83, "C4": 0.03, "H5": 0.01, "H6": 0.02, "H7": 0.01}, "work_function_eV": {"clean": 4.68, "with_it": 4.44}, "d_band_centre_of_the_bonded_atoms_when_clean_eV": 1.13, "largest_move_of_a_slab_atom_Å": 0.43, "wavenumbers_cm-1": "108 128 191 265 311 388 439 658 783 945 988 1028 1170 1340 1356 1424 1429 2923 2978 2980 3001", "structure_Å": "C1 0.00 0.00 1.11; H2 0.58 0.61 1.81; C3 -1.38 -0.07 1.26; C4 -2.10 0.67 2.37; H5 -3.16 0.85 2.12; H6 -2.07 0.08 3.29; H7 -1.63 1.64 2.57; Ti(s) -0.90 0.84 -0.98; Si(s) 0.90 -0.83 -0.33; Si(s) -2.31 -1.20 0.09"}, "run_times": ["a search for a fragment's poses with the learned potential PET-MAD (79 atoms): 532 s on 16 vCPUs (Intel Xeon).", "relaxations with a learned potential, and not DFT (79 atoms): 13 s on one shared H100.", "rev-vdW-DF2 relaxation of a slab, 4 runs (72 to 79 atoms): 25 to 303 s each on 16 vCPUs (AMD EPYC, Intel Xeon).", "rev-vdW-DF2 single point on a slab, with a search for lower electronic states, 3 runs (72 to 79 atoms): 15 to 188 s each on 16 vCPUs (AMD EPYC).", "r²SCAN+rVV10 single point on a slab, with a search for lower electronic states, 2 runs (72 to 79 atoms): 68 to 96 s each on 16 vCPUs (AMD EPYC).", "optB88-vdW single point on a slab, with a search for lower electronic states, 2 runs (72 to 79 atoms): 23 to 49 s each on 16 vCPUs (AMD EPYC).", "RPBE single point on a slab, with a search for lower electronic states, 2 runs (72 to 79 atoms): 31 to 183 s each on 16 vCPUs (AMD EPYC, Intel Xeon).", "rev-vdW-DF2 force constants of an adsorbate by finite differences in the DFT code, 2 runs (79 atoms): 242 to 284 s each on 16 vCPUs (AMD EPYC)."]}